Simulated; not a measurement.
{"material": "Sn(100) on Ti-ended Ti₂AlN(0001) (211 MAX structure)", "family": "metal films on conducting carbides and nitrides", "design": {"metal": "Sn(100)", "substrate": "Ti2AlN(0001):Ti"}, "interface": "Sn(100) on Ti-ended Ti₂AlN(0001) (211 MAX structure)", "metal_structure": "β-tin", "model": "A clean film on a clean face, at 0 K. It is strained to a common cell with at least six of its atoms to a layer, and never to a smaller one or a multiple of that, even where the two lattices match, so it usually meets the face at many different sites. The work of adhesion is the work to part them, or twice the metal's surface energy if that is less. The contact angle follows from it by the Young–Dupré equation.", "method": "r²SCAN+rVV10 with PAW at 450 eV, in the DFT code. The learned potential PET-MAD searched for the face's reconstruction and the film's placing, and DFT relaxed the lowest that it found, with the ceramic's lower half held and the film's outer layers rigid. There is no dipole correction. Each material's crystal and surface energy, and an insulator's band edges, were calculated once beforehand, and aren't among this design's timed runs.", "check_against_measurements": {"summary": "The work of adhesion was compared with published wetting, mostly read at second hand (Samsonov 1980, Xiao 1996, Nicholas 1998, Frage 2002, and others). Nearly all is of liquid drops, whose works were divided by 0.78, the median ratio of the liquids' measured tensions to the calculated surface energies. Only six pairs on these crystals were scored, too few for a verdict. Changes between Ag, Cu, Co and Ni on TiN were 0.89 J/m² off, against 1.68 for predicting none. The one change of substrate was 2.7 J/m² off, against a single doubtful angle for Co on ZrN, so the least change is supported only for a change of metal. On TiN and TiC, Ag, Cu, Co and Sn came out 0.5 to 1.2 J/m² too high. Pairs that reacted in the laboratory or were disputed were left out, though some are allowed here, such as Co on TiC. The angle was not scored, and the height is unchecked. Those six are all on the rock salt structure. Two that were found later, Cu on Mo₂C and Ag on Ti₂SnC, were missed by 0.1 and 0.2 J/m². The second was calculated to wet fully, so its value is just twice silver's surface energy. The other structures are unchecked, as are films of Sb, Bi and compounds.", "properties": {"work of adhesion": {"bar": "missed, with an error in a change of 1.30 J/m² where at most 0.45 was allowed, on 4 independent changes where 8 were needed", "least_change_taken_as_resolved": "1.5 J/m²"}}}, "warnings": ["This face's ending names its highest atoms, or an ionic crystal's highest cation, which needn't make up its whole outer plane."], "caution": "Some of these results are doubtful; see the notes after them.", "work_of_adhesion_J_per_m2": 1.19, "work_to_part_J_per_m2": 3.44, "work_to_part_before_sides_relax_J_per_m2": 3.66, "work_to_part_by_PET_MAD_J_per_m2": 3.22, "given_back_as_sides_relax_J_per_m2": {"film": 0.17, "ceramic": 0.04}, "contact_angle_degrees": 0, "metal_surface_energy_J_per_m2": 0.59, "ceramic_surface_energy_mean_of_both_faces_J_per_m2": 2.55, "first_layer_above_highest_ceramic_atom_angstrom": 2.28, "first_layer_to_nearest_ceramic_atom": {"Sn–Al": {"least_angstrom": 7.06, "mean_angstrom": 7.09, "film_atoms": 10, "film_atoms_near_the_least": 10, "near_means_within_angstrom": 0.35}, "Sn–Ti": {"least_angstrom": 2.76, "mean_angstrom": 2.8, "film_atoms": 10, "film_atoms_near_the_least": 10, "near_means_within_angstrom": 0.35}, "Sn–N": {"least_angstrom": 3.55, "mean_angstrom": 3.7, "film_atoms": 10, "film_atoms_near_the_least": 10, "near_means_within_angstrom": 0.35}}, "in_the_top_angstrom_of_a_cell_of_the_bare_face": "1 Ti", "area_angstrom2": 91.7, "film_principal_strains": [0.0127, -0.0214], "angle_as_laid_between_film_shortest_in_plane_bond_and_face_shortest_repeat_degrees": 14.6, "k_mesh": [4, 2, 1], "crystals": ["Ti₂AlN is indexed in P63/mmc, with a = 2.971 Å, c = 13.601 Å, as DFT relaxed it. It started from the Materials Project's entry mp-4978, which PET-MAD relaxed first."], "structure_relaxed_by_PET_MAD": {"cell_angstrom": [[-5.942, 0.0, 0.0], [0.0, -15.437, 0.0], [0.0, 0.0, 33.754]], "elements": ["Al", "Al", "Al", "Al", "Al", "Al", "Al", "Al", "Al", "Al", "Al", "Al", "Ti", "Ti", "Ti", "Ti", "Ti", "Ti", "Ti", "Ti", "Ti", "Ti", "Ti", "Ti", "N", "N", "N", "N", "N", "N", "N", "N", "N", "N", "N", "N", "Ti", "Ti", "Ti", "Ti", "Ti", "Ti", "Ti", "Ti", "Ti", "Ti", "Ti", "Ti", "Al", "Al", "Al", "Al", "Al", "Al", "Al", "Al", "Al", "Al", "Al", "Al", "Ti", "Ti", "Ti", "Ti", "Ti", "Ti", "Ti", "Ti", "Ti", "Ti", "Ti", "Ti", "N", "N", "N", "N", "N", "N", "N", "N", "N", "N", "N", "N", "Ti", "Ti", "Ti", "Ti", "Ti", "Ti", "Ti", "Ti", "Ti", "Ti", "Ti", "Ti", "Sn", "Sn", "Sn", "Sn", "Sn", "Sn", "Sn", "Sn", "Sn", "Sn", "Sn", "Sn", "Sn", "Sn", "Sn", "Sn", "Sn", "Sn", "Sn", "Sn", "Sn", "Sn", "Sn", "Sn", "Sn", "Sn", "Sn", "Sn", "Sn", "Sn", "Sn", "Sn", "Sn", "Sn", "Sn", "Sn", "Sn", "Sn", "Sn", "Sn"], "positions_angstrom": [[-4.456, -11.149, 5.5], [-1.485, -11.149, 5.5], [-2.971, -8.576, 5.5], [-4.456, -6.004, 5.5], [-5.942, -8.576, 5.5], [-1.485, -6.004, 5.5], [-2.971, -3.431, 5.5], [-4.456, -0.858, 5.5], [-5.942, -3.431, 5.5], [-1.485, -0.858, 5.5], [-2.971, -13.722, 5.5], [-5.942, -13.722, 5.5], [-2.971, -12.007, 7.725], [0.0, -12.007, 7.725], [-1.485, -9.434, 7.725], [-2.971, -6.861, 7.725], [-4.456, -9.434, 7.725], [0.0, -6.861, 7.725], [-1.485, -4.288, 7.725], [-2.971, -1.715, 7.725], [-4.456, -4.288, 7.725], [0.0, -1.715, 7.725], [-1.485, -14.58, 7.725], [-4.456, -14.58, 7.725], [-4.456, -12.865, 8.906], [-1.485, -12.865, 8.906], [-2.971, -10.292, 8.906], [-4.456, -7.719, 8.906], [-5.942, -10.292, 8.906], [-1.485, -7.719, 8.906], [-2.971, -5.146, 8.906], [-4.456, -2.573, 8.906], [-5.942, -5.146, 8.906], [-1.485, -2.573, 8.906], [-2.971, -0.0, 8.906], [-5.942, -0.0, 8.906], [-4.456, -11.149, 10.068], [-1.485, -11.149, 10.068], [-2.971, -8.576, 10.068], [-4.456, -6.003, 10.068], [0.0, -8.576, 10.068], [-1.486, -6.003, 10.068], [-2.971, -3.43, 10.068], [-4.456, -0.858, 10.068], [0.0, -3.43, 10.068], [-1.486, -0.858, 10.068], [-2.971, -13.722, 10.068], [0.0, -13.722, 10.068], [-2.969, -12.008, 12.31], [0.003, -12.008, 12.31], [-1.482, -9.442, 12.3], [-2.97, -6.868, 12.293], [-4.451, -9.443, 12.301], [0.001, -6.868, 12.292], [-1.485, -4.291, 12.284], [-2.972, -1.703, 12.29], [-4.457, -4.291, 12.286], [-0.002, -1.704, 12.29], [-1.485, -14.565, 12.306], [-4.456, -14.564, 12.304], [-4.447, -11.165, 14.558], [-1.481, -11.161, 14.556], [-2.963, -8.583, 14.529], [-4.458, -6.012, 14.526], [0.009, -8.581, 14.528], [-1.482, -6.016, 14.519], [-2.974, -3.436, 14.5], [-4.46, -0.847, 14.521], [-0.002, -3.437, 14.504], [-1.487, -0.851, 14.522], [-2.969, -13.717, 14.565], [0.0, -13.718, 14.562], [-4.45, -12.872, 15.759], [-1.479, -12.872, 15.748], [-2.962, -10.294, 15.725], [-4.45, -7.71, 15.674], [0.005, -10.289, 15.713], [-1.471, -7.701, 15.672], [-2.982, -5.151, 15.649], [-4.456, -2.575, 15.634], [-0.006, -5.14, 15.663], [-1.487, -2.582, 15.658], [-2.979, -0.005, 15.706], [-0.01, -0.014, 15.706], [-2.944, -12.007, 16.948], [0.008, -11.988, 16.929], [-1.476, -9.4, 16.838], [-2.962, -6.856, 16.885], [-4.448, -9.421, 16.84], [0.021, -6.837, 16.896], [-1.522, -4.298, 16.813], [-2.965, -1.725, 16.815], [-4.466, -4.265, 16.855], [0.002, -1.747, 16.826], [-1.495, -14.605, 16.91], [-4.486, -14.593, 16.883], [-6.096, -4.598, 19.225], [-7.303, -7.744, 19.255], [-7.313, -10.805, 19.265], [-6.051, -13.77, 19.275], [-7.353, -16.69, 19.202], [-3.099, -5.006, 19.245], [-4.349, -7.929, 19.259], [-4.337, -10.978, 19.268], [-3.101, -13.995, 19.264], [-4.369, -17.398, 19.222], [-4.07, -1.972, 22.194], [-3.499, -5.064, 22.207], [-4.14, -8.103, 22.234], [-4.126, -11.206, 22.245], [-3.491, -14.313, 22.203], [-6.471, -4.382, 22.184], [-7.087, -7.499, 22.224], [-7.125, -10.608, 22.231], [-6.461, -13.639, 22.232], [-7.046, -16.73, 22.167], [-6.863, -4.32, 25.32], [-6.863, -7.408, 25.32], [-6.863, -10.495, 25.32], [-6.863, -13.583, 25.32], [-6.863, -16.67, 25.32], [-3.892, -5.092, 25.32], [-3.892, -8.18, 25.32], [-3.892, -11.267, 25.32], [-3.892, -14.355, 25.32], [-3.892, -17.442, 25.32], [-3.892, -2.776, 28.254], [-3.892, -5.864, 28.254], [-3.892, -8.952, 28.254], [-3.892, -12.039, 28.254], [-3.892, -15.126, 28.254], [-6.863, -3.548, 28.254], [-6.863, -6.636, 28.254], [-6.863, -9.723, 28.254], [-6.863, -12.811, 28.254], [-6.863, -15.898, 28.254]]}, "structure_relaxed_by_DFT": {"cell_angstrom": [[-5.942, 0.0, 0.0], [0.0, -15.437, 0.0], [0.0, 0.0, 33.754]], "elements": ["Al", "Al", "Al", "Al", "Al", "Al", "Al", "Al", "Al", "Al", "Al", "Al", "Ti", "Ti", "Ti", "Ti", "Ti", "Ti", "Ti", "Ti", "Ti", "Ti", "Ti", "Ti", "N", "N", "N", "N", "N", "N", "N", "N", "N", "N", "N", "N", "Ti", "Ti", "Ti", "Ti", "Ti", "Ti", "Ti", "Ti", "Ti", "Ti", "Ti", "Ti", "Al", "Al", "Al", "Al", "Al", "Al", "Al", "Al", "Al", "Al", "Al", "Al", "Ti", "Ti", "Ti", "Ti", "Ti", "Ti", "Ti", "Ti", "Ti", "Ti", "Ti", "Ti", "N", "N", "N", "N", "N", "N", "N", "N", "N", "N", "N", "N", "Ti", "Ti", "Ti", "Ti", "Ti", "Ti", "Ti", "Ti", "Ti", "Ti", "Ti", "Ti", "Sn", "Sn", "Sn", "Sn", "Sn", "Sn", "Sn", "Sn", "Sn", "Sn", "Sn", "Sn", "Sn", "Sn", "Sn", "Sn", "Sn", "Sn", "Sn", "Sn", "Sn", "Sn", "Sn", "Sn", "Sn", "Sn", "Sn", "Sn", "Sn", "Sn", "Sn", "Sn", "Sn", "Sn", "Sn", "Sn", "Sn", "Sn", "Sn", "Sn"], "positions_angstrom": [[-4.456, -11.149, 5.5], [-1.485, -11.149, 5.5], [-2.971, -8.576, 5.5], [-4.456, -6.004, 5.5], [-5.942, -8.576, 5.5], [-1.485, -6.004, 5.5], [-2.971, -3.431, 5.5], [-4.456, -0.858, 5.5], [-5.942, -3.431, 5.5], [-1.485, -0.858, 5.5], [-2.971, -13.722, 5.5], [-5.942, -13.722, 5.5], [-2.971, -12.007, 7.725], [0.0, -12.007, 7.725], [-1.485, -9.434, 7.725], [-2.971, -6.861, 7.725], [-4.456, -9.434, 7.725], [0.0, -6.861, 7.725], [-1.485, -4.288, 7.725], [-2.971, -1.715, 7.725], [-4.456, -4.288, 7.725], [0.0, -1.715, 7.725], [-1.485, -14.58, 7.725], [-4.456, -14.58, 7.725], [-4.456, -12.865, 8.906], [-1.485, -12.865, 8.906], [-2.971, -10.292, 8.906], [-4.456, -7.719, 8.906], [-5.942, -10.292, 8.906], [-1.485, -7.719, 8.906], [-2.971, -5.146, 8.906], [-4.456, -2.573, 8.906], [-5.942, -5.146, 8.906], [-1.485, -2.573, 8.906], [-2.971, -0.0, 8.906], [-5.942, -0.0, 8.906], [-4.456, -11.149, 10.068], [-1.485, -11.149, 10.068], [-2.971, -8.576, 10.068], [-4.456, -6.003, 10.068], [0.0, -8.576, 10.068], [-1.486, -6.003, 10.068], [-2.971, -3.43, 10.068], [-4.456, -0.858, 10.068], [0.0, -3.43, 10.068], [-1.486, -0.858, 10.068], [-2.971, -13.722, 10.068], [0.0, -13.722, 10.068], [-2.973, -12.012, 12.314], [-0.002, -12.012, 12.315], [-1.486, -9.445, 12.303], [-2.976, -6.869, 12.296], [-4.456, -9.445, 12.304], [-0.002, -6.871, 12.294], [-1.488, -4.292, 12.289], [-2.978, -1.71, 12.295], [-4.461, -4.292, 12.289], [-0.003, -1.71, 12.296], [-1.488, -14.57, 12.312], [-4.458, -14.57, 12.311], [-4.455, -11.17, 14.567], [-1.49, -11.166, 14.566], [-2.973, -8.587, 14.532], [-4.466, -6.015, 14.531], [0.0, -8.584, 14.532], [-1.489, -6.015, 14.526], [-2.98, -3.439, 14.512], [-4.469, -0.86, 14.536], [-0.006, -3.44, 14.516], [-1.492, -0.862, 14.54], [-2.977, -13.724, 14.576], [-0.006, -13.726, 14.574], [-4.457, -12.878, 15.765], [-1.484, -12.878, 15.752], [-2.972, -10.298, 15.731], [-4.457, -7.717, 15.68], [-0.009, -10.291, 15.717], [-1.478, -7.702, 15.675], [-2.99, -5.159, 15.658], [-4.462, -2.584, 15.664], [-0.01, -5.146, 15.68], [-1.493, -2.591, 15.683], [-2.986, -0.011, 15.714], [-0.018, -0.024, 15.721], [-2.949, -12.009, 16.946], [0.003, -11.989, 16.925], [-1.493, -9.392, 16.848], [-2.968, -6.862, 16.881], [-4.465, -9.432, 16.848], [0.021, -6.846, 16.896], [-1.527, -4.307, 16.828], [-2.972, -1.723, 16.831], [-4.464, -4.276, 16.855], [-0.005, -1.764, 16.86], [-1.501, -14.609, 16.906], [-4.492, -14.606, 16.892], [-6.08, -4.449, 19.212], [-7.277, -7.704, 19.225], [-7.288, -10.799, 19.235], [-6.062, -13.772, 19.252], [-7.357, -16.656, 19.205], [-3.102, -5.014, 19.215], [-4.322, -7.949, 19.225], [-4.316, -11.025, 19.243], [-3.106, -14.014, 19.25], [-4.358, -17.31, 19.215], [-4.037, -1.99, 22.139], [-3.517, -5.082, 22.137], [-4.066, -8.151, 22.159], [-4.077, -11.227, 22.174], [-3.497, -14.329, 22.173], [-6.491, -4.354, 22.151], [-7.024, -7.458, 22.152], [-7.06, -10.565, 22.161], [-6.463, -13.612, 22.175], [-7.011, -16.694, 22.143], [-6.856, -4.322, 25.226], [-6.856, -7.41, 25.226], [-6.856, -10.497, 25.226], [-6.856, -13.585, 25.226], [-6.856, -16.672, 25.226], [-3.885, -5.094, 25.226], [-3.885, -8.182, 25.226], [-3.885, -11.269, 25.226], [-3.885, -14.357, 25.226], [-3.885, -17.444, 25.226], [-3.885, -2.779, 28.16], [-3.885, -5.866, 28.16], [-3.885, -8.954, 28.16], [-3.885, -12.041, 28.16], [-3.885, -15.128, 28.16], [-6.856, -3.55, 28.16], [-6.856, -6.638, 28.16], [-6.856, -9.726, 28.16], [-6.856, -12.813, 28.16], [-6.856, -15.9, 28.16]]}, "work_of_adhesion_is_capped": "The calculated work to part is larger than the metal's own work of cohesion, so the work of adhesion is the latter. The work to part is the interface's, and a margin of under about 0.1 J/m² doesn't settle which would break first.", "notes_on_the_results": {"warnings": ["The first layer's atoms have moved sideways against one another by 0.6 Å in rms, so that layer has turned or rearranged under the rest of the film, and the results are for that structure. In PET-MAD this placing takes 3.22 J/m² to part, against a median of 3.22 for all 16."]}, "run_times": ["search of a film's placings with PET-MAD (136 atoms): 82 s on 16 vCPUs (AMD EPYC).", "r²SCAN+rVV10 relaxation of a slab, 5 runs (40 to 136 atoms): 36 to 325 s each on 16 vCPUs (AMD EPYC)."]}